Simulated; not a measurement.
{"material": "amorphous Lu₀.₆Ta₀.₄O₁.₉ on monolayer WSe₂", "family": "amorphous insulators on monolayer channels", "design": {"channel": "WSe2", "host": "Lu", "guest": "Ta", "share": 0.4, "nitrogen": 0}, "what": "band alignment of amorphous Lu₀.₆Ta₀.₄O₁.₉ and monolayer WSe₂, as the mean of 16 stacks", "method": "A stack is periodic, with one perfect trigonal prismatic sheet of 12 formula units between the two faces of a film of the insulator. The film was melted and quenched alone by the learned potential PET-MAD, with every mass set to 25 u, and four hydrogens on each face, which extra anions balance (two H₂O in an oxide). Restraints kept it within 21 Å, the anions apart, and each hydrogen on an anion near its face. That potential, with D3's dispersion, laid the sheet on the film and set the stack's height. Then r²SCAN+rVV10 relaxed its atoms for up to about eight steps at Γ, and r²SCAN at one other k-point lined up the sheet and the film's middle by the potentials at their atoms. The insulator's edges are medians over 6 cells of the glass alone, which PET-MAD quenched and r²SCAN relaxed. They are from PBE0 with 1/ε∞ of exact exchange, in one snapshot of PET-MAD's zero-point and 300 K vibrations. The sheet is cut from the 2H crystal, as r²SCAN+rVV10 relaxes that. Its edges are the free sheet's in HSE06, each moved as spin–orbit coupling moves r²SCAN's. The code is our DFT code, but for the crystal, the spin–orbit shifts and the glass's ε∞, which are VASP's. The optical permittivity is from r²SCAN in VASP.", "check_against_measurements": {"summary": "This method failed its check, against 20 barriers for holes by photoemission on MoS₂ and WS₂ of one or more layers. A change of insulator was 1.31 eV off (root mean square), where 0.5 was allowed and predicting no change gives 1.28. The values were 1.0 eV off, and the worst, one each of TiO₂ and ZnO, 2.5 eV. Three changes of channel on silica were 0.95 eV off, against 0.57. Six conduction edges by internal photoemission were from 0.4 eV too low to 1.4 eV too high. These figures are from before hydrogen was tethered to the anions in the melt. The channel's gap, which the barrier for electrons subtracts, is unchecked, as are the density, the permittivity and the bonds.", "properties": {}}, "caveats": ["The barriers rest on the dipoles of the film's faces, which the potential and the assumed amount of hydrogen set, and the standard errors leave that out. The potential feels no long-range field, and nothing keeps a film unpolarised. So a stack's barriers are for the film's middle, between faces whose own can differ by 2 eV. An insulator that is grown on a sheet may meet it quite differently, and its screening of the sheet's gap isn't included.", "A stack has a gap if r²SCAN gives it over 0.3 eV at its one k-point. The others are averaged in, and the mean is unsound if they are the majority.", "By our own rule, a cell is partly crystallised if its cations' strongest Bragg peak is over half a perfect crystal's. Glassy ones have 0.15 to 0.4 of it, and some lie between.", "The hybrid's gaps of these glasses can miss those of real films by about 2 eV either way. Silica's is 9.9 eV against a measured 8.9 (Afanas'ev and Stesmans, 2000).", "The quick quench leaves defects in some films, such as molecules of water, or silicon with under four anions."], "percent_of_stacks_with_a_gap": 100.0, "channel_gap_ev": 1.763, "values": {"electron_barrier_ev": 1.62, "hole_barrier_ev": 2.561, "insulator_gap_ev": 5.944, "density_g_cm3": 8.695, "optical_permittivity": 3.893}, "standard_errors_of_sampling": {"electron_barrier_ev": 0.13, "hole_barrier_ev": 0.102, "insulator_gap_ev": 0.121, "density_g_cm3": 0.126, "optical_permittivity": 0.053}, "standard_deviation_between_stacks_ev": 0.346, "with_the_glass_edges_from": {"r2scan": {"electron_barrier_ev": 0.782, "hole_barrier_ev": 1.5}, "hse06": {"electron_barrier_ev": 1.094, "hole_barrier_ev": 2.281}, "dielectric_dependent_pbe0_at_rest": {"electron_barrier_ev": 1.505, "hole_barrier_ev": 2.737}}, "partly_crystallised_but_counted_with_the_rest": {"stacks": "0 of 16", "cells_of_the_glass": "0 of 6"}, "estimate_for_four_sheets": {"how": "No such stack was calculated. Four free sheets' edges are placed by the potentials at their outermost sheet's atoms, in the monolayer's line-up. They are from a 6×6 k-mesh, which can widen the gap by about 0.1 eV.", "electron_barrier_ev": 1.736, "hole_barrier_ev": 2.618, "channel_gap_ev": 1.59}, "definitions": "The barrier for holes is the channel's valence edge less the insulator's, and that for electrons is the insulator's conduction edge less the channel's. By our own rule, the glass's valence edge passes over one filled level for every 20 anions, which in oxides usually puts it 0.2 to 0.7 eV under the highest, and with nitrogen can put it further. Its conduction edge passes over up to as many empty levels that are spread over fewer than ten atoms.", "run_times": ["r²SCAN and HSE06 on the channel in our DFT code, 2 runs (3 to 12 atoms): 24 to 45 s each on 16 vCPUs (AMD EPYC, Intel Xeon).", "melt, quench and vibrations of the glass with PET-MAD, 6 runs (99 atoms): 1,550 to 3,095 s each on 4 vCPUs (AMD EPYC).", "r²SCAN relaxation of the glass in our DFT code, 6 runs (99 atoms): 196 to 558 s each on 16 vCPUs (AMD EPYC, Intel Xeon).", "levels of the glass in our DFT code, once with HSE06 and twice with dielectric-dependent PBE0, 6 runs (99 atoms): 344 to 641 s each on 16 vCPUs (AMD EPYC).", "melt and quench of the film with PET-MAD, 16 runs (128 atoms): 2,063 to 2,522 s each on 4 vCPUs (AMD EPYC).", "relaxation of the sheet on the film with PET-MAD and D3, 16 runs (164 atoms): 469 to 928 s each on 4 vCPUs (AMD EPYC).", "r²SCAN+rVV10 relaxation of the stack in our DFT code, 16 runs (164 atoms): 103 to 261 s each on 16 vCPUs (AMD EPYC)."]}